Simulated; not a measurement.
{"formula": "Mo3Al2GeSi3", "space_group": "C2", "property": "plasma frequency and Fermi velocity", "method": {"name": "r²SCAN", "program": "The DFT code and BoltzTraP2 26.3.1", "known_error": "In our tests on 28 metals, its plasma frequencies missed the measured ones by 13% in the median and were mostly too high, most of all in the magnets Fe and FeSn, at 1.7 and 2.6 times the measured."}, "notes": ["BoltzTraP2 interpolated the bands from 438 irreducible k-points. The sums over the Fermi surface are at 300 K, without spin–orbit coupling. The plasma frequency is Drude's, unscreened. All electrons are taken to have one mean free path λ, which isn't calculated. Correlations that make electrons heavier are left out."], "values": {"plasma_frequency_eV": 2.67, "rms_fermi_velocity_1e5_m_per_s": 2.67, "resistivity_times_mean_free_path_1e-16_ohm_m2": 21.2, "lowest_plasma_frequency_eV": 2.12, "highest_plasma_frequency_eV": 3.47, "resistivity_times_mean_free_path_along_best_axis_1e-16_ohm_m2": 14.0, "resistivity_times_mean_free_path_along_worst_axis_1e-16_ohm_m2": 30.8}, "structure": {"cell": {"a": 4.718, "b": 8.194, "c": 6.589, "beta": 90.01}, "sites": [["Mo", "2a", 0, 0, 0], ["Mo", "4c", 0.2479, 0.2471, 0.673], ["Al", "4c", 0.2425, 0.4155, 0.3364], ["Ge", "2a", 0, 0.6606, 0], ["Si", "2a", 0, 0.3399, 0], ["Si", "4c", 0.2487, 0.0807, 0.3375]], "relaxed_in": "r²SCAN", "starting_structure": "a calculated one, made by putting other elements into a structure from the Materials Project or the Crystallography Open Database and relaxing it with the learned potential PET-OMat"}, "ground_state": {"method": "r²SCAN", "program": "dft", "energy_above_hull_meV_per_atom": 22, "magnetic_order": "none"}, "notes_on_the_results": {"notes": ["The plasma frequency is 3.47 eV along c, 2.22 along a and 2.12 along b, with a root mean square of 2.67. On their own k-mesh, these sums have 0.54 states per eV and atom at the Fermi level.", "The resistivity times λ is 14.0 × 10⁻¹⁶ Ω m² at 3° from c, 26.7 at 3° from the normal to the bc plane and 30.8 along b, with a harmonic mean of 21.2."]}, "run_times": {"this_property": ["r²SCAN single point with band energies, 3 runs (9 atoms, 360 k-points): from 16 s (bands at 171 k-points) to 16 s (bands at 320 k-points) on 16 vCPUs (AMD EPYC), summing to 48 s.", "BoltzTraP2, band interpolation and Boltzmann transport, 2 runs (9 atoms, 3 bands): 2 s (171 irreducible k-points) and 3 s (438 irreducible k-points) on 4 vCPUs (AMD EPYC).", "Together these used 13 vCPU-minutes."]}}